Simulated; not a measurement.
{"formula": "Bi(BF4)3", "space_group": "P6_3/m", "property": "lattice thermal conductivity", "of": {"temperature_K": 300}, "method": {"name": "the phonons' Boltzmann equation with three-phonon, four-phonon and isotope scattering, and wave-like tunnelling between branches, on forces from r²SCAN", "program": "The DFT code, phono3py 4.13 and FourPhonon 1.3, with our own scripts for the force constants", "known_error": "In our tests near 300 K, some in PBEsol, crystals that were too anharmonic for this method or had imaginary modes came out at 0.3 to 4 times the measured value."}, "notes": ["The crystal is taken as perfectly ordered, and any mixing of its elements on one kind of site, as in a solid solution, would usually lower the conductivity, and greatly if their masses differ widely.", "An element's sites are numbered in the order in which the structure lists them.", "Wavevectors q are in the reciprocal axes of the conventional cell.", "The vibrations are calculated without spin–orbit coupling, which can shift them with such heavy atoms.", "The remaining notes are on the crystal's structure and ground state.", "Without spin–orbit coupling, the gap in r²SCAN of a compound of Pb, Bi or Po can be far wider than the real one, as it is in PbTe and Bi₂Te₃.", "With spin–orbit coupling a gap in r²SCAN is usually too narrow, so it needn't be nearer the real one than the gap without."], "caution": "Some of these results are doubtful; see the notes after them.", "structure": {"cell": {"a": 8.947, "c": 5.754}, "sites": [["Bi", "2c", "1/3", "2/3", 0.25], ["B", "6h", 0.3836, 0.0923, 0.25], ["F", "6h", 0.0245, 0.4738, 0.25], ["F", "6h", 0.2123, 0.0115, 0.25], ["F", "12i", 0.2018, 0.7456, 0.5515]], "relaxed_in": "r²SCAN", "starting_structure": "a guess, made by putting other elements into another crystal's structure, and relaxing or resizing it with learned potentials"}, "values": {"conductivity_W_per_m_K": null}, "ground_state": {"method": "r²SCAN", "program": "dft", "energy_above_hull_meV_per_atom": 0, "magnetic_order": "none"}, "notes_on_the_results": {"notes": ["The conductivity isn't settled, since the calculation gives its phonons a mean width of 21.3% of their frequencies, counting none as over 100%, which is too wide for the method, whose limit is 8%. That width may be the method's error, since the crystal has stiff bonds, with phonons up to 1327 cm⁻¹, and where such bonds swing, as in a molecular ion, this method can overstate four-phonon scattering. Without four-phonon scattering, whose calculated rates are unsure once they are so high, the mean width would be 5.4%. The fitted force constants give no imaginary phonon.", "The solution itself came to 0.64 W/(m K), as a mean over directions. That and the figures below may be far off, and count as no values. In our tests, crystals that were too anharmonic mostly came out at 0.4 to 0.9 times their measured conductivities, but CuI at 4 times. The force constants were fitted to the forces in 46 randomly displaced supercells, with Born charges found by perturbation theory with r²SCAN.", "By direction, the solution came to 0.60 W/(m K) in the plane of a and b, and 0.71 along c.", "The heat capacity is 2.32 MJ/(m³ K). In displacements as large as classical thermal motion's, the cubic forces are 15% of the harmonic ones. The strongest bonds set that figure, which says little of a loosely held atom. Over all the modes, most of which carry little heat, the phonons' widths are on average 21.3% of their frequencies, and would be 5.4% without four-phonon scattering. Four-phonon collisions make 49% of the scattering of those that carry the heat.", "Half of the heat is carried by phonons below 24 cm⁻¹, and nine tenths below 183, in a spectrum that reaches 1327 and whose widest gap runs from 542 to 750. Half is carried by free paths of over 3.2 nm, in modes that hold 0.36% of the heat capacity. Half is carried by phonons that are faster than 1.6 km/s, and half by those that live longer than 1.9 ps. These medians follow whichever modes still carry the heat, so more scattering can raise them.", "By frequency, in steps of 100 cm⁻¹ from zero, the shares of the heat are 78, 13, 0, 2, 0 and 3%, with 4% above 600. By branch, counted from the lowest at each wavevector, the first 6 carry 22, 26, 20, 1, 1 and 1%, and the other 90 together 29%.", "These are the 8 modes with the largest shares of the heat on this mesh of 175 wavevectors, each with its number of equivalent wavevectors, its frequency, speed and lifetime, and their joint share: branch 2 at q = (1/5, 0, 0), ×6, 20 cm⁻¹, 2.1 km/s, 5.7 ps, 12.7%; branch 3 at q = (1/5, 0, 0), ×6, 24 cm⁻¹, 2.5 km/s, 3.9 ps, 11.9%; branch 1 at q = (1/5, 0, 0), ×6, 12 cm⁻¹, 1.2 km/s, 16 ps, 11.1%; branch 1 at q = (1/5, 0, 1/7), ×12, 21 cm⁻¹, 1.6 km/s, 2.0 ps, 4.5%; branch 2 at q = (1/5, 0, 1/7), ×12, 21 cm⁻¹, 1.7 km/s, 1.9 ps, 4.4%; branch 1 at q = (0, 0, 1/7), ×2, 19 cm⁻¹, 2.3 km/s, 3.9 ps, 3.4%; branch 2 at q = (0, 0, 1/7), ×2, 19 cm⁻¹, 2.3 km/s, 3.9 ps, 3.4%; branch 3 at q = (0, 0, 1/7), ×2, 36 cm⁻¹, 4.2 km/s, 0.98 ps, 3.0%. The modes nearest Γ also stand for the longer waves that the mesh misses, so their shares, and those of the lowest frequencies, depend on the mesh. The four-phonon rates are sampled at random, so the lifetime and share of a mode that is scattered mostly that way can be far off.", "It would be 34% higher without four-phonon scattering, the same with one isotope of each element, and the same by relaxation times. Tunnelling between modes gives 79% of it, or 0.51 W/(m K), which is left out of the shares of the heat above. Our own correction for the longest sound waves, which phono3py's mesh samples poorly, gives 5% of the conductivity. In grains of 100 nm, whose walls scatter every phonon, it is 0.63 W/(m K), or 98% as much. That includes 0.51 W/(m K) of tunnelling, which was calculated again with the walls' scattering added to the modes' widths. Of the heat in those grains, tunnelling aside, half is carried below 24 cm⁻¹ and nine tenths below 193, and the lowest three branches carry 65%. With tunnelling, the conductivity within such a grain is 0.59 W/(m K) along a, 0.59 along b and 0.71 along c. Tunnelling isn't calculated again for the mean values without four-phonon scattering and with one isotope of each element, but is held at 0.51 W/(m K).", "By the fitted force constants, the lowest optical mode at Γ is 57 cm⁻¹, with 99% of its kinetic energy on F (80% on F3 and 18% on F2); and the lowest mode of the waves that double the cell, at M, is 20 cm⁻¹, moving the atoms mostly perpendicular to c, with 48% of its kinetic energy on Bi and 46% on F (23% on F3 and 14% on F2). Under 40 cm⁻¹ the fit can be off by tens of cm⁻¹, and can hide a weak instability. A mode can be low because its atoms are heavy, so these shares needn't show which atom is held most loosely.", "At 300 K its phonons are strongly damped. Heat then also shifts their frequencies, which is left out, and can change the value by a third or more. The widths and the four-phonon share may be too high, and the conductivity too low, since the crystal has stiff bonds, with phonons up to 1327 cm⁻¹, and where such bonds swing, as in a molecular ion, this method can overstate four-phonon scattering.", "A separate calculation of its harmonic spectrum, by frozen waves, found no imaginary mode at its own wavevectors."]}, "run_times": {"this_property": ["Drawing of randomly displaced supercells: 2 s on 4 vCPUs (AMD EPYC).", "r²SCAN single point, 50 runs: from 10 s (96 atoms, 4 k-points) to 36 s (160 atoms, 6 k-points) on 16 vCPUs (AMD EPYC), summing to 15 min.", "r²SCAN DFPT permittivity and Born charges with their ground state (32 atoms, 36 k-points, further k-points of its own for the field's response): 17 s on 16 vCPUs (AMD EPYC).", "phono3py and FourPhonon, phonon Boltzmann transport with three-phonon scattering and randomly sampled four-phonon processes, after a fit of force constants to given forces (32 atoms, 175 three-phonon q-points): 5.5 min on 16 vCPUs (AMD EPYC).", "Together these used 5.5 vCPU-hours."]}}